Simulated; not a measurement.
{"formula": "Lu5Ge3C", "space_group": "P6_3/mcm", "property": "orbital make-up of the electronic states", "method": {"name": "r²SCAN, with Löwdin's projections of the states", "program": "our DFT code", "known_error": "In our tests on 61 crystals, our DFT code and VASP agreed within 0.05 eV on a centre and 1 point on a share nine times in ten, but another choice of orbitals often changes a share by 10 to 60% of itself, and typically moves a centre by 0.1 eV, or by 0.3 for an early metal's d and 0.7 for a metal's p."}, "notes": ["Our DFT code projects the states on free atoms' orbitals, made orthogonal by Löwdin's method, and our own script averages over energy, so counts and shares are approximate.", "A shell's centre is the mean energy of the middle 80% of its filled states, over all its element's atoms, and its marks are the means around their 10% and 90% points. Its count includes its share of the bonds, so a formally empty shell has one too.", "Energies are from the Fermi level, and states are counted down to −12 eV, or −17 for Lu 5d, Ge 4s, Ge 4p and C 2p. A shell may have gaps between its marks, so its centre is a mean and needn't be a level. Weight in a distant band can pull a mark far out, and the centre too.", "Densities of states are of both spins, and are converged to about 5%, except beside narrow peaks and in dips. Those at the Fermi level are averaged over about 0.1 eV, so beside a steep edge they take in its tail.", "The rest of the states lies in shells that aren't named, such as most elements' outer s, or in no orbital, as between the atoms. Most metals' empty p shells aren't projected on, so their neighbours' counts and shares take in part of that weight.", "The d shell of Lu is wide enough to take in part of the neighbours' states, so its weight in the filled states and at the Fermi level can be too high.", "r²SCAN puts Lu's filled 4f levels too high, so their centre is too shallow.", "These states are calculated without spin–orbit coupling, which would split Lu 4f."], "structure": {"cell": {"a": 8.233, "c": 6.282}, "sites": [["Lu", "4d", "1/3", "2/3", 0], ["Lu", "6g", 0.2204, 0, 0.25], ["Ge", "6g", 0.5906, 0, 0.25], ["C", "2b", 0, 0, 0]], "relaxed_in": "r²SCAN", "starting_structure": "a calculated one from the Materials Project"}, "values": {"filled_shells": {"Lu 5d": {"electrons_per_atom": 2.1, "centre_eV": null, "lower_mark_eV": null, "upper_mark_eV": -0.5}, "Lu 4f": {"electrons_per_atom": 14.0, "centre_eV": -4.62, "lower_mark_eV": -5.0, "upper_mark_eV": -4.3}, "Ge 4s": {"electrons_per_atom": 1.3, "centre_eV": -8.42, "lower_mark_eV": -9.3, "upper_mark_eV": -5.9}, "Ge 4p": {"electrons_per_atom": 3.1, "centre_eV": -2.17, "lower_mark_eV": -4.1, "upper_mark_eV": -0.6}, "C 2p": {"electrons_per_atom": 3.3, "centre_eV": -2.04, "lower_mark_eV": -4.0, "upper_mark_eV": -0.6}}, "states_at_the_fermi_level_per_eV_per_atom": 0.62, "mean_states_per_eV_per_atom_in_ranges_from_the_fermi_level": {"−1.5 to 0 eV": 0.55, "−0.3 to 0 eV": 0.57, "0 to 0.3 eV": 0.38, "0 to 1.5 eV": 0.41}, "shares_at_the_fermi_level_percent": {"Lu 5d": 55, "Ge 4p": 29, "C 2p": 12, "Lu 4f": 1, "the rest": 3}, "states_at_the_fermi_level_per_eV_per_atom_of_its_element": {"Lu 5d": 0.62, "Lu 4f": 0.009, "Ge 4s": 0.009, "Ge 4p": 0.54, "C 2p": 0.66}}, "ground_state": {"method": "r²SCAN", "program": "our DFT code", "energy_above_hull_meV_per_atom": 6, "magnetic_order": "none"}, "notes_on_the_results": {"notes": ["Part of Lu 5d lies far down, among the s bands, which pull its lower mark down to −8.5 eV, and can pull its centre too, which comes out at −2.75 eV, so neither is given as a value.", "Within 1.5 eV of the Fermi level the density of states, per eV and atom and averaged over about 0.1 eV, is highest (0.89) at the lower end of that range. Within 1.5 eV of the Fermi level it is lowest (0.16) at +0.25 eV."]}, "run_times": {"this_property": ["Our DFT code, r²SCAN single point with density of states (18 atoms, 150 k-points, 891-point k-mesh for the density of states): 45 s on 16 vCPUs (AMD EPYC)."]}}